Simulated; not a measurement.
{"material": "amorphous SiO₂/largely crystalline HfO₂ with an oxide layer of 75% Nb and 25% Ba", "family": "dipole layers between amorphous silica and largely crystalline hafnia", "design": {"dopant": "Nb", "codopant": "Ba", "share": 25}, "added_cations_1e14_per_cm2": {"Ba": 1.81, "Nb": 5.44}, "method": "Learned potentials made this structure. NEP89 quenched the two films, and PET-MAD relaxed them, and then, with every mass set to 25 u, melted the middle of the stack at 5000 K, held it at 3200 K for 4.5 ps, cooled it to 1400 K in 9 ps and then to 100 K, and relaxed it. r²SCAN at 500 eV (PAW, Γ point, dipole correction) then relaxed it for up to 12 steps, towards 0.12 eV/Å. Atoms tagged 0 stayed where the potentials put them, and those tagged 2 moved as one body. The undoped stacks' and crystalline oxides' values were calculated beforehand in the DFT code, with the same PAW files. A threshold shift is the vacuum step of a blank, which is the same stack with a layer of HfO₂, less this stack's.", "check_against_measurements": "This method missed its check: for six elements, differences between mean shifts were 0.32 V off, where 0.25 was allowed and predicting no change gives 0.44. That supports a large change's direction, and not its size. The other quantities are unchecked. No measured shift was compared for Ba. No measured shift was compared for Nb.", "limits": "There is no silicon channel, gate metal or fixed charge, and the layer was put at the interface by hand. The potentials have no explicit long-range electrostatics. PET-MAD's energies favour large dipoles more than r²SCAN's do, so it probably exaggerates differences between layers. The slab's free faces can set its gap. The melt's height is fixed by an assumed volume for each oxide, which the added thickness mostly repeats.", "note": "This is one small glass. Its step scatters from glass to glass by 0.6 to 1.2 V, depending on the layer, so only the mean of many is a prediction. A state's shares are as the DFT code divides it among the atoms, and another division would give other shares.", "zero_of_the_shifts": "The blank only adds HfO₂ to HfO₂, which should shift nothing, yet its vacuum step lies 0.26 ± 0.05 V from that of the stack with no layer, for an unknown cause. So the zero of these shifts is unsure by about that much, and those from the blank were mostly more negative than the measured ones.", "threshold_shift_of_all_cells_V": {"mean": -0.672, "standard_error": 0.066, "cells": 127, "mean_from_the_stack_with_no_layer": -0.406}, "r2SCAN": {"vacuum_step_hafnia_less_silica_eV": -0.814, "slab_gap_eV": 3.231, "highest_filled_state_shares": {"O": 0.95, "Si": 0.0, "Hf": 0.05, "Nb": 0.0, "Ba": 0.0}, "lowest_empty_state_shares": {"O": 0.33, "Si": 0.01, "Hf": 0.03, "Nb": 0.63, "Ba": 0.0}, "threshold_shift_V": 0.066, "largest_force_left_eV_per_angstrom": 0.097, "dopants": {"Ba": {"effective_coordination_number": 5.73, "oxygen_bond_angstrom": 2.743, "share_of_its_oxygens_on_Si": 0.5, "share_of_its_oxygens_on_Hf": 0.25}, "Nb": {"effective_coordination_number": 4.74, "oxygen_bond_angstrom": 1.923, "share_of_its_oxygens_on_Si": 0.21, "share_of_its_oxygens_on_Hf": 0.54}}, "Si_O_Si_bridges": 45, "oxygens_on_one_Si": 6, "O_O_bonds": 0}, "structure_from_the_learned_potentials": {"cell_angstrom": [10.5, 10.5, 29.0], "elements": "O Si Si O Si Si O O O O O O O O Si Si O Si O O Si O Si O O O O O O O O O Si Si Si Si O Si O O O O O O O O O Si Si Si O O Si O Si Si Si O O Si O Si O O O O O O O O Si O O O O Hf O Hf Hf O O Hf O O Hf O O O O O O O O O Hf O O O O Hf Hf O Hf Hf Hf O O Hf O Hf O O Hf Hf Hf O Hf O Hf Hf O Hf O O O O O O O O O O O O Hf O O Hf O O Hf Hf O O Nb O O O O O O Nb Ba O O O O O O O O Ba Nb O O Nb Nb Nb O", "tags": "0011110101001001111010101000011110000011100111111000010001011110000010012121122121112112222211121212122112222122222112121111111221211112222112121111111111111111111111111", "positions_angstrom": [[3.792, 8.636, 7.409], [7.759, 6.128, 5.676], [9.665, 1.264, 9.286], [6.107, 0.022, 9.757], [0.097, 8.72, 8.756], [1.366, 7.396, 11.31], [2.529, 9.743, 5.48], [4.066, 5.211, 9.573], [0.84, 8.974, 7.283], [9.616, 7.435, 8.639], [9.82, 1.981, 7.812], [0.315, 0.647, 5.792], [1.094, 8.417, 10.036], [5.934, 2.507, 5.386], [5.158, 8.145, 8.15], [6.879, 5.316, 12.426], [4.055, 2.027, 12.71], [3.212, 1.09, 8.864], [1.732, 2.547, 12.277], [5.305, 6.587, 7.768], [0.174, 2.438, 11.833], [7.894, 6.068, 7.287], [4.029, 5.667, 11.106], [7.062, 10.428, 5.34], [6.067, 2.566, 9.873], [6.581, 5.103, 5.228], [7.075, 1.338, 7.538], [5.059, 8.904, 5.103], [7.426, 7.683, 5.267], [5.043, 8.247, 9.748], [4.85, 9.72, 12.001], [8.364, 1.706, 10.204], [9.494, 5.294, 11.116], [0.003, 4.905, 5.815], [1.467, 10.311, 6.565], [2.9, 5.617, 5.609], [6.392, 8.9, 7.408], [5.436, 4.038, 5.693], [5.514, 5.997, 11.681], [2.934, 6.865, 11.366], [7.124, 3.796, 11.843], [0.161, 3.307, 5.662], [8.515, 2.015, 5.489], [0.354, 6.156, 11.065], [6.668, 5.568, 13.955], [3.468, 4.327, 11.792], [3.06, 2.303, 9.984], [7.11, 2.363, 11.113], [6.062, 1.343, 8.796], [7.073, 1.446, 5.919], [10.377, 5.223, 7.414], [4.625, 1.343, 8.117], [3.629, 8.592, 5.773], [8.917, 5.038, 9.603], [6.535, 8.962, 5.769], [9.963, 1.967, 6.192], [4.356, 5.309, 8.033], [2.144, 8.608, 15.459], [9.2, 5.596, 5.094], [3.173, 2.766, 11.543], [3.42, 10.286, 9.814], [4.832, 9.72, 10.419], [9.768, 10.123, 9.12], [1.372, 5.433, 5.141], [4.016, 4.548, 5.022], [2.956, 5.472, 7.234], [5.168, 4.098, 7.308], [2.117, 0.875, 7.638], [0.311, 1.685, 10.372], [3.246, 7.139, 5.201], [9.157, 5.873, 8.267], [6.8, 1.249, 12.254], [4.29, 7.367, 23.978], [4.345, 3.687, 20.306], [0.792, 10.181, 23.933], [2.85, 10.315, 16.357], [10.43, 1.774, 16.975], [0.792, 3.562, 22.443], [4.292, 8.813, 22.456], [3.855, 4.102, 14.908], [6.044, 4.976, 21.962], [2.315, 10.236, 19.802], [3.639, 6.5, 19.581], [6.492, 9.559, 14.105], [4.291, 3.561, 22.445], [0.939, 6.125, 19.79], [2.251, 8.798, 18.266], [6.044, 10.226, 21.972], [0.791, 4.927, 23.918], [7.79, 10.181, 23.933], [7.794, 4.928, 23.918], [2.542, 4.975, 21.962], [5.383, 3.889, 17.734], [7.955, 6.706, 16.618], [0.496, 7.71, 18.693], [7.789, 2.123, 23.974], [2.45, 3.981, 18.018], [7.789, 7.368, 23.977], [0.529, 1.089, 19.829], [6.041, 6.223, 23.548], [6.106, 10.082, 19.757], [4.29, 2.121, 23.976], [0.792, 8.815, 22.458], [9.488, 5.469, 16.274], [6.195, 2.872, 19.363], [2.542, 2.447, 22.161], [9.542, 7.7, 22.167], [7.792, 8.814, 22.457], [9.54, 10.227, 21.977], [2.697, 4.901, 19.927], [6.041, 7.7, 22.165], [2.541, 10.228, 21.974], [9.541, 6.222, 23.548], [9.54, 0.98, 23.557], [2.541, 6.223, 23.548], [2.362, 0.914, 18.158], [9.604, 4.938, 19.811], [0.792, 2.123, 23.973], [9.301, 0.005, 19.933], [6.041, 0.976, 23.555], [9.205, 3.652, 15.34], [7.893, 8.04, 18.072], [0.753, 9.042, 20.355], [9.058, 6.746, 19.124], [0.815, 3.659, 20.244], [7.867, 3.854, 20.212], [4.451, 9.298, 16.84], [9.541, 2.448, 22.163], [4.296, 10.179, 23.93], [6.04, 8.026, 18.81], [4.293, 4.927, 23.919], [10.041, 4.286, 17.953], [7.867, 9.024, 20.311], [9.595, 9.235, 18.312], [4.157, 7.81, 18.222], [9.542, 4.975, 21.961], [6.04, 2.448, 22.162], [7.79, 3.562, 22.444], [2.542, 7.701, 22.166], [4.158, 9.289, 20.138], [0.979, 2.502, 18.431], [2.541, 0.978, 23.556], [7.65, 1.095, 19.936], [0.792, 7.367, 23.977], [3.921, 4.315, 16.754], [9.935, 3.856, 11.683], [1.483, 0.909, 14.969], [5.146, 1.216, 19.261], [7.101, 10.021, 17.626], [1.289, 3.346, 14.81], [3.477, 2.053, 16.246], [5.446, 0.422, 13.536], [5.068, 7.336, 14.547], [10.412, 6.022, 14.575], [4.069, 6.226, 16.834], [8.285, 6.052, 11.896], [5.992, 1.531, 15.101], [9.974, 1.648, 13.053], [0.988, 8.068, 12.741], [3.818, 0.215, 14.493], [8.694, 0.839, 15.262], [8.779, 9.841, 12.745], [2.842, 2.279, 14.525], [7.343, 2.336, 17.589], [9.725, 8.842, 14.839], [7.233, 1.0, 16.399], [10.234, 2.147, 15.117], [0.611, 7.772, 14.72], [0.342, 6.98, 16.835]]}, "structure_after_r2SCAN": {"cell_angstrom": [10.5, 10.5, 29.0], "elements": "O Si Si O Si Si O O O O O O O O Si Si O Si O O Si O Si O O O O O O O O O Si Si Si Si O Si O O O O O O O O O Si Si Si O O Si O Si Si Si O O Si O Si O O O O O O O O Si O O O O Hf O Hf Hf O O Hf O O Hf O O O O O O O O O Hf O O O O Hf Hf O Hf Hf Hf O O Hf O Hf O O Hf Hf Hf O Hf O Hf Hf O Hf O O O O O O O O O O O O Hf O O Hf O O Hf Hf O O Nb O O O O O O Nb Ba O O O O O O O O Ba Nb O O Nb Nb Nb O", "tags": "0011110101001001111010101000011110000011100111111000010001011110000010012121122121112112222211121212122112222122222112121111111221211112222112121111111111111111111111111", "positions_angstrom": [[3.792, 8.636, 7.409], [7.759, 6.128, 5.676], [9.703, 1.238, 9.263], [6.103, 0.002, 9.733], [0.106, 8.695, 8.736], [1.388, 7.316, 11.208], [2.529, 9.743, 5.48], [4.048, 5.179, 9.556], [0.84, 8.974, 7.283], [9.592, 7.434, 8.647], [9.82, 1.981, 7.812], [0.315, 0.647, 5.792], [1.157, 8.346, 9.945], [5.934, 2.507, 5.386], [5.158, 8.145, 8.15], [6.926, 5.287, 12.377], [4.111, 1.907, 12.524], [3.209, 1.101, 8.854], [1.784, 2.554, 12.218], [5.305, 6.587, 7.768], [0.237, 2.37, 11.751], [7.894, 6.068, 7.287], [4.071, 5.638, 11.08], [7.062, 10.428, 5.34], [6.113, 2.554, 9.853], [6.581, 5.103, 5.228], [7.075, 1.338, 7.538], [5.059, 8.904, 5.103], [7.426, 7.683, 5.267], [5.022, 8.233, 9.736], [4.918, 9.588, 11.974], [8.422, 1.697, 10.172], [9.544, 5.219, 11.078], [0.003, 4.905, 5.815], [1.467, 10.311, 6.565], [2.9, 5.617, 5.609], [6.392, 8.9, 7.408], [5.436, 4.038, 5.693], [5.576, 5.973, 11.589], [2.966, 6.826, 11.352], [7.171, 3.761, 11.818], [0.161, 3.307, 5.662], [8.515, 2.015, 5.489], [0.425, 6.042, 10.922], [6.658, 5.562, 13.887], [3.544, 4.295, 11.775], [3.047, 2.362, 9.896], [7.176, 2.344, 11.072], [6.061, 1.33, 8.788], [7.073, 1.446, 5.919], [10.377, 5.223, 7.414], [4.625, 1.343, 8.117], [3.629, 8.592, 5.773], [8.916, 4.998, 9.577], [6.535, 8.962, 5.769], [9.963, 1.967, 6.192], [4.356, 5.309, 8.033], [2.274, 8.348, 15.114], [9.2, 5.596, 5.094], [3.222, 2.755, 11.463], [3.428, 10.326, 9.844], [4.833, 9.703, 10.404], [9.789, 10.094, 9.123], [1.372, 5.433, 5.141], [4.016, 4.548, 5.022], [2.956, 5.472, 7.234], [5.168, 4.098, 7.308], [2.117, 0.875, 7.638], [0.395, 1.669, 10.278], [3.246, 7.139, 5.201], [9.157, 5.873, 8.267], [6.871, 1.192, 12.173], [4.426, 7.033, 23.611], [4.463, 3.358, 19.948], [0.928, 9.848, 23.566], [2.923, 10.02, 16.07], [10.386, 1.426, 16.814], [0.928, 3.228, 22.076], [4.428, 8.479, 22.089], [3.876, 3.901, 14.589], [6.18, 4.643, 21.595], [2.427, 9.939, 19.457], [3.799, 6.229, 19.29], [6.563, 9.522, 14.072], [4.427, 3.227, 22.078], [1.087, 5.813, 19.445], [2.365, 8.514, 17.914], [6.18, 9.892, 21.605], [0.927, 4.593, 23.551], [7.926, 9.847, 23.566], [7.93, 4.594, 23.551], [2.678, 4.641, 21.595], [5.555, 3.677, 17.418], [8.153, 6.372, 16.354], [0.627, 7.402, 18.371], [7.925, 1.789, 23.607], [2.594, 3.736, 17.703], [7.925, 7.034, 23.61], [0.681, 0.778, 19.515], [6.177, 5.889, 23.181], [6.246, 9.789, 19.392], [4.426, 1.787, 23.609], [0.928, 8.481, 22.092], [9.627, 5.135, 15.932], [6.31, 2.598, 19.038], [2.678, 2.113, 21.794], [9.678, 7.366, 21.8], [7.928, 8.48, 22.09], [9.676, 9.893, 21.61], [2.842, 4.628, 19.58], [6.177, 7.366, 21.798], [2.677, 9.894, 21.607], [9.677, 5.888, 23.181], [9.676, 0.646, 23.19], [2.677, 5.889, 23.181], [2.474, 0.63, 17.825], [9.738, 4.629, 19.464], [0.928, 1.789, 23.606], [9.436, -0.288, 19.573], [6.177, 0.642, 23.188], [9.228, 3.349, 15.058], [8.038, 7.734, 17.765], [0.888, 8.722, 20.001], [9.214, 6.449, 18.829], [0.95, 3.343, 19.894], [8.01, 3.549, 19.851], [4.56, 9.028, 16.496], [9.677, 2.114, 21.796], [4.432, 9.845, 23.563], [6.168, 7.723, 18.448], [4.429, 4.593, 23.552], [10.214, 3.985, 17.615], [8.015, 8.707, 19.938], [9.743, 8.919, 17.959], [4.285, 7.529, 17.915], [9.678, 4.641, 21.594], [6.176, 2.114, 21.795], [7.926, 3.228, 22.077], [2.678, 7.367, 21.799], [4.289, 9.005, 19.762], [1.111, 2.226, 18.106], [2.677, 0.644, 23.189], [7.786, 0.79, 19.635], [0.928, 7.034, 23.61], [4.068, 4.064, 16.448], [9.96, 3.773, 11.645], [1.517, 0.688, 14.796], [5.311, 0.918, 18.831], [7.238, 9.728, 17.349], [1.31, 3.117, 14.813], [3.576, 1.94, 16.052], [5.546, 0.377, 13.422], [4.918, 7.325, 14.244], [10.448, 5.796, 14.214], [4.146, 5.985, 16.526], [8.352, 6.004, 11.864], [6.012, 1.486, 14.948], [10.068, 1.454, 12.883], [0.91, 7.992, 12.589], [3.848, 0.133, 14.294], [8.717, 0.576, 14.977], [8.859, 9.623, 12.636], [2.896, 2.114, 14.362], [7.493, 2.044, 17.311], [9.764, 8.6, 14.769], [7.279, 0.722, 16.14], [10.286, 1.835, 14.962], [0.635, 7.524, 14.564], [0.539, 6.649, 16.499]]}, "run_times": ["melt and quench of 2 cells with the learned potential PET-MAD, 64 runs (169 atoms): 2,236 to 5,344 s each on 4 vCPUs (AMD EPYC, Intel Xeon).", "r²SCAN relaxation, 127 runs (169 atoms): 127 to 1,087 s each on 16 vCPUs (AMD EPYC, Intel Xeon).", "HSE06 single point, 4 runs (169 atoms): 777 to 958 s each on 16 vCPUs (Intel Xeon)."]}